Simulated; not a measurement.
{"formula": "KHgMnBr6", "space_group": "P-31c", "property": "orbital make-up of the electronic states", "method": {"name": "r²SCAN+U+rVV10 (U = 1.7 eV on Mn), with Löwdin's projections of the states", "program": "our DFT code", "known_error": "In our tests on eleven compounds of Cr to Ni, VASP's U, which acts on other orbitals than our DFT code's, gave the d states 1 to 9 points more of the valence edge, in one made the lowest empty state another band's, and moved the d states' centre up by up to 0.4 eV and the anion's p down by up to 0.6 in the five where those were compared, while another choice of orbitals often changes a share by 10 to 60% of itself."}, "notes": ["Our DFT code projects the states on free atoms' orbitals, made orthogonal by Löwdin's method, and our own script averages over energy, so counts and shares are approximate.", "A shell's centre is the mean energy of the middle 80% of its filled states, over all its element's atoms, and its marks are the means around their 10% and 90% points. Its count includes its share of the bonds, so a formally empty shell has one too.", "Energies are from the Fermi level, and states are counted down to −12 eV, or −17 for K 3p, Hg 5d and Br 4p. A shell may have gaps between its marks, so its centre is a mean and needn't be a level. Weight in a distant band can pull a mark far out, and the centre too.", "The U lowers the filled states of the shell that it acts on and raises the empty ones, so these figures depend on its size.", "Densities of states are of both spins, and are converged to about 5%, except beside narrow peaks and in dips. Those at the Fermi level are averaged over about 0.1 eV, so beside a steep edge they take in its tail.", "The empty d shell of K isn't projected on, though those of Ca, Sr and Ba are. So the other atoms' figures take in part of that weight, and can read up to about a fifth higher than they would beside one of those three.", "The rest of the states lies in shells that aren't named, such as most elements' outer s, or in no orbital, as between the atoms. Most metals' empty p shells aren't projected on, so their neighbours' counts and shares take in part of that weight.", "These states are calculated without spin–orbit coupling, which would split Br 4p and Hg 5d.", "The remaining notes are on the crystal's structure and ground state.", "r²SCAN+U+rVV10 can choose the wrong magnetic order, or give one to a crystal that really has none."], "caution": "The crystal's structure or ground state is in some doubt; see the notes after the results.", "structure": {"cell": {"a": 6.971, "c": 13.8}, "sites": [["K", "2b", 0, 0, 0], ["Hg", "2c", "1/3", "2/3", 0.25], ["Mn", "2d", "2/3", "1/3", 0.25], ["Br", "12i", 0.0205, 0.3857, 0.6366]], "relaxed_in": "r²SCAN+U+rVV10 (U = 1.7 eV on Mn)", "starting_structure": "a calculated one from the Alexandria database"}, "values": {"filled_shells": {"K 3p": {"electrons_per_atom": 6.0, "centre_eV": -12.35, "lower_mark_eV": -12.4, "upper_mark_eV": -12.3}, "Hg 5d": {"electrons_per_atom": 10.0, "centre_eV": -5.84, "lower_mark_eV": -6.0, "upper_mark_eV": -4.6}, "Mn 3d": {"electrons_per_atom": 5.2, "centre_eV": -3.79, "lower_mark_eV": -4.3, "upper_mark_eV": -1.5}, "Br 4p": {"electrons_per_atom": 5.5, "centre_eV": -1.83, "lower_mark_eV": -3.9, "upper_mark_eV": -0.6}}, "states_at_the_fermi_level_per_eV_per_atom": 0.65, "mean_states_per_eV_per_atom_in_ranges_from_the_fermi_level": {"−1.5 to 0 eV": 1.17, "−0.3 to 0 eV": 0.38, "0 to 0.3 eV": 0.36, "0 to 1.5 eV": 0.071}, "shares_at_the_fermi_level_percent": {"Br 4p": 79, "Mn 3d": 18, "Hg 5d": 2, "the rest": 1}, "states_at_the_fermi_level_per_eV_per_atom_of_its_element": {"Hg 5d": 0.1, "Mn 3d": 1.08, "Br 4p": 0.77}}, "ground_state": {"method": "r²SCAN+U+rVV10", "program": "our DFT code", "energy_above_hull_meV_per_atom": 95, "magnetic_order": "ferromagnetic", "kind_of_order_is_decided_in_this_method": false}, "notes_on_the_results": {"notes": ["Within 1.5 eV of the Fermi level the density of states, per eV and atom and averaged over about 0.1 eV, is highest (1.86) at −0.45 eV. It stays above half of that from −0.58 to −0.33 eV. Within 1.5 eV of the Fermi level it is lowest (0.000) at +1.25 eV.", "The remaining notes are on the crystal's structure and ground state.", "The magnetic order is undecided, since the lowest states are too close to rank with confidence.", "The Mn ions lie on a symmetry axis and, by a rough count from the net moment, may have their d level partly filled. Uniform strains that split it led to no clearly lower state, but no run started from a Jahn–Teller distortion that alternates from ion to ion. So r²SCAN+U+rVV10 could have missed a gap that needs such a distortion, or an order of the orbitals or charges.", "The electrons with a U may settle in several states, and this is the lowest that a search found in this cell.", "The crystal comes out as a metal with its U, which suits insulators: a U favours moments, and an order of charges or orbitals that would open a gap can be missed."]}, "run_times": {"this_property": ["Our DFT code, r²SCAN+U+rVV10 single point with density of states (18 atoms, 108 k-points, 605-point k-mesh for the density of states, spin-polarised): 2.5 min on 16 vCPUs (Intel Xeon)."]}}